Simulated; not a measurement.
{"formula": "Cu3N", "space_group": "Pm-3m", "property": "relaxed structure and ground state", "method": {"name": "optB88-vdW", "program": "VASP 6.6.1", "in_general": "The crystal is relaxed with density functional theory in VASP, a plane-wave PAW code, using optB88-vdW, a nonlocal van der Waals functional, with spin. DFT starts from a learned potential's guess (PET-MAD or PET-OMat) where that lies near the starting structure, and from the starting structure too where the guess goes far. A few collinear magnetic orders are tried wherever a moment survives, and the relaxation keeps the starting symmetry unless such an order lowers it. All this is at 0 K, for perfectly ordered crystals, without zero-point energy, spin–orbit coupling or a Hubbard U. VASP gives the energies, forces and stresses, and our own optimiser moves the atoms and the cell, with the stress corrected for the finite cutoff."}, "values": {"volume_Å3_per_atom": 13.99, "density_g_per_cm3": 6.07, "formation_energy_eV_per_atom": 0.221, "band_gap_eV": 0.35, "least_direct_gap_eV": 0.87, "magnetic_order": "none"}, "structure": {"cell": {"a": 3.825}, "sites": [["Cu", "3c", 0, 0.5, 0.5], ["N", "1b", 0.5, 0.5, 0.5]], "relaxed_in": "optB88-vdW", "starting_structure": "a measured one from the Crystallography Open Database", "before_relaxation": {"space_group": "Pm-3m", "cell": {"a": 3.814}, "sites": [["Cu", "3c", 0, 0.5, 0.5], ["N", "1b", 0.5, 0.5, 0.5]]}}, "measured": ["Measured at an unlisted temperature: a = 3.814 Å (Zachwieja and Jacobs, Journal of the Less-Common Metals 161, 175, 1990; COD 1536894). The relaxed volume is 0.9% larger."], "notes_on_the_results": {"notes": ["Relaxed Cu₃N: space group Pm-3m, 4 atoms in the primitive cell, 13.99 Å³ per atom, 6.07 g/cm³", "Neighbours: Cu has 2 N at 1.91 Å (180° apart) and 8 Cu at 2.70 Å. N has 6 Cu at 1.91 Å [NCu₆ octahedron].", "Formation energy: 0.221 eV per atom, from fcc Cu (space group Fm-3m) and N₂ molecules.", "Magnetism: no moments survive from a start with parallel spins.", "Band gap (optB88-vdW): 0.35 eV, indirect, from R to M. The least direct gap is 0.87 eV, at a point near k = (0.5, 0.5, 0.25). Here k is in the reciprocal axes of the conventional cell."]}, "run_times": {"this_calculation": ["VASP, optB88-vdW single point, 2 runs (4 atoms): 17 s (5×5×5 k-mesh, spin-polarised, light settings) and 17 s (500 k-points) on 16 vCPUs (AMD EPYC).", "The learned potential PET-OMat, finite-difference Hessian to precondition DFT's relaxation (4 atoms): 7 s on 4 vCPUs (Intel Xeon).", "VASP, optB88-vdW relaxation (4 atoms, 5×5×5 k-mesh, 3 steps): 29 s on 16 vCPUs (AMD EPYC).", "VASP, optB88-vdW single point with band energies (4 atoms, 500 k-points, bands at 99 k-points): 24 s on 16 vCPUs (AMD EPYC).", "Together these used 24 vCPU-minutes."]}}